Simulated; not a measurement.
{"formula": "CsSc(SeO3)2", "space_group": "Pnma", "property": "relaxed structure and ground state", "method": {"name": "SCAN", "program": "VASP 6.6.1", "in_general": "The crystal is relaxed with density functional theory in VASP, a plane-wave PAW code, using SCAN, a meta-GGA functional, with spin. DFT starts from a learned potential's guess (PET-MAD or PET-OMat) where that lies near the starting structure, and from the starting structure too where the guess goes far. A few collinear magnetic orders are tried wherever a moment survives, and the relaxation keeps the starting symmetry unless such an order lowers it. All this is at 0 K, for perfectly ordered crystals, without zero-point energy, spin–orbit coupling, a Hubbard U or long-range dispersion forces. VASP gives the energies, forces and stresses, and our own optimiser moves the atoms and the cell, with the stress corrected for the finite cutoff."}, "values": {"volume_Å3_per_atom": 17.23, "density_g_per_cm3": 4.16, "formation_energy_eV_per_atom": -1.935, "band_gap_eV": 4.73, "least_direct_gap_eV": 4.76, "magnetic_order": "none"}, "structure": {"cell": {"a": 17.518, "b": 5.627, "c": 6.992}, "sites": [["Cs", "4c", 0.1066, 0.25, 0.1303], ["Sc", "4c", 0.3705, 0.25, 0.1503], ["Se", "4c", 0.0309, 0.25, 0.6089], ["Se", "4c", 0.2518, 0.25, 0.592], ["O", "4c", 0.3173, 0.25, 0.4128], ["O", "4c", 0.4335, 0.25, 0.8861], ["O", "8d", 0.0515, 0.0134, 0.7528], ["O", "8d", 0.1964, 0.0158, 0.5269]], "relaxed_in": "SCAN", "starting_structure": "a measured one from the Crystallography Open Database", "before_relaxation": {"space_group": "Pnma", "cell": {"a": 17.48, "b": 5.604, "c": 6.992}, "sites": [["Cs", "4c", 0.1062, 0.25, 0.1306], ["Sc", "4c", 0.3698, 0.25, 0.1471], ["Se", "4c", 0.0311, 0.25, 0.6101], ["Se", "4c", 0.2518, 0.25, 0.5848], ["O", "4c", 0.3151, 0.25, 0.407], ["O", "4c", 0.4344, 0.25, 0.8851], ["O", "8d", 0.0524, 0.0128, 0.7529], ["O", "8d", 0.1965, 0.0184, 0.5241]]}}, "measured": ["Measured at 298 K: a = 17.480 Å, b = 5.604 Å and c = 6.992 Å (Song and Ok, Inorganic Chemistry, 2015; COD 4342921). The relaxed volume is 0.6% larger. In the measured cell, the relaxed fractional coordinates put every atom within 0.06 Å of its measured place."], "notes_on_the_results": {"notes": ["Relaxed CsSc(SeO₃)₂: space group Pnma, 40 atoms in the primitive cell, 17.23 Å³ per atom, 4.16 g/cm³", "Neighbours: Cs has 12 O at 3.11 to 3.83 Å and 3 Se (1 at 3.60 and 2 at 3.76 Å) [1 more Se at 3.88 Å]. Sc has 6 O at 2.06 to 2.15 Å [ScO₆ octahedron, angles 86 to 97°]. Se1 has 3 O at 1.71 Å and 1 Cs at 3.60 Å. Se2 has 3 O at 1.70 Å and 2 Cs at 3.76 Å. O1, O2 and O3 have 1 Se at 1.70 to 1.71 Å, 1 Sc at 2.06 to 2.15 Å (Se–O–Sc 119 to 164°) and 2 Cs at 3.11 to 3.46 Å. O4 has 1 Se at 1.70 Å, 1 Sc at 2.09 Å (Se–O–Sc 140°) and 2 Cs at 3.45 and 3.83 Å.", "Formation energy: −1.935 eV per atom, from bcc Cs (space group Im-3m), hcp Sc (space group P6_3/mmc, ferromagnetic in SCAN, unlike the real metal), trigonal Se (space group P3_121) and O₂ molecules.", "Magnetism: no moments survive from a start with parallel spins.", "Band gap (SCAN): 4.73 eV, indirect, from a point near k = (0, 0.25, 0.27) to the zone-boundary point k = (0, 0.5, 0.5). The least direct gap is 4.76 eV, at a point near k = (0, 0.44, 0.38). Here k is in the reciprocal axes of the conventional cell."]}, "run_times": {"this_calculation": ["The learned potential PET-MAD, first guess at the structure, which DFT may not use (40 atoms): 14 s on 4 vCPUs (AMD EPYC).", "VASP, SCAN single point (40 atoms, 8 k-points, spin-polarised, light settings): 28 min on 4 vCPUs (AMD EPYC).", "VASP, SCAN single point (40 atoms, 40 k-points): 19 min on 16 vCPUs (AMD EPYC).", "The learned potential PET-OMat, finite-difference Hessian to precondition DFT's relaxation (40 atoms): 10 s on 4 vCPUs (Intel Xeon).", "VASP, SCAN relaxation (40 atoms, 8 k-points, 11 steps): 30 min on 16 vCPUs (Intel Xeon).", "VASP, SCAN single point with band energies (40 atoms, 16 k-points, bands at 113 k-points): 2.1 h on 16 vCPUs (AMD EPYC).", "Together these used 49 vCPU-hours."]}}